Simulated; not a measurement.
{"formula": "HfZn8", "space_group": "I4/mmm", "property": "plasma frequency and Fermi velocity", "method": {"name": "r²SCAN", "program": "The DFT code and BoltzTraP2 26.3.1", "known_error": "In our tests on 28 metals, its plasma frequencies missed the measured ones by 13% in the median and were mostly too high, most of all in the magnets Fe and FeSn, at 1.7 and 2.6 times the measured."}, "notes": ["BoltzTraP2 interpolated the bands from 997 irreducible k-points. The sums over the Fermi surface are at 300 K, without spin–orbit coupling. The plasma frequency is Drude's, unscreened. All electrons are taken to have one mean free path λ, which isn't calculated. Correlations that make electrons heavier are left out."], "values": {"plasma_frequency_eV": 5.49, "rms_fermi_velocity_1e5_m_per_s": 7.75, "resistivity_times_mean_free_path_1e-16_ohm_m2": 13.7, "lowest_plasma_frequency_eV": 5.28, "highest_plasma_frequency_eV": 5.89, "resistivity_times_mean_free_path_along_best_axis_1e-16_ohm_m2": 12.9, "resistivity_times_mean_free_path_along_worst_axis_1e-16_ohm_m2": 14.2}, "structure": {"cell": {"a": 8.276, "c": 3.932}, "sites": [["Hf", "2a", 0, 0, 0], ["Zn", "8h", 0.3231, 0.3231, 0], ["Zn", "8i", 0.3407, 0, 0]], "relaxed_in": "r²SCAN", "starting_structure": "a calculated one from the Alexandria database"}, "ground_state": {"method": "r²SCAN", "program": "dft", "energy_above_hull_meV_per_atom": 76, "magnetic_order": "none"}, "notes_on_the_results": {"notes": ["The plasma frequency is 5.28 eV in the ab plane and 5.89 along c, with a root mean square of 5.49. On their own k-mesh, these sums have 0.29 states per eV and atom at the Fermi level.", "The resistivity times λ is 14.2 × 10⁻¹⁶ Ω m² in the ab plane and 12.9 along c, with a harmonic mean of 13.7."]}, "run_times": {"this_property": ["r²SCAN single point with band energies, 2 runs (9 atoms, 320 k-points): 15 s (bands at 78 k-points) and 21 s (bands at 159 k-points) on 4 vCPUs (AMD EPYC).", "r²SCAN single point with band energies, 5 runs (9 atoms, 320 k-points): from 10 s (bands at 320 k-points) to 16 s (bands at 997 k-points) on 16 vCPUs (AMD EPYC), summing to 66 s.", "BoltzTraP2, band interpolation and Boltzmann transport, 4 runs (9 atoms, 6 bands): from 15 s (78 irreducible k-points) to 24 s (997 irreducible k-points) on 4 vCPUs (Intel Xeon), summing to 75 s.", "Together these used 25 vCPU-minutes."]}}